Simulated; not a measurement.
{"property": "binding of a point defect to a dislocation", "host": "BAs", "host_structure": "zinc-blende", "dislocation": "90° Shockley partial", "burgers_vector": "1/6⟨112⟩, 1.95 Å long", "line": "⟨110⟩", "glide_plane": "{111}", "core": "B core", "form": "glide set, with the double-period reconstruction", "defect": "Sn in place of B", "series": ["Substitutes for B, and its vacancy, at the 90° Shockley partial (B core; double period) in BAs, by defect", "Sn in place of B at the dislocations of BAs, by dislocation"], "definition": "The defect's energy in the perfect crystal less that at its best place found at the core, each over the same cell without it, so that a positive value means attraction. The defect is defined by the atoms added and removed, and may take any shape. The main value has the Fermi level at the middle of each method's own gap, and on each side the charge that HSE06 makes stable there, among those found. The cores' own bands keep their filling.", "cell": "A periodic cell of 576 atoms, 13.5 Å long along the line, has two straight dislocations of opposite sign, joined by a ribbon of intrinsic stacking fault. Each lies 17 Å from the nearest other, and the cell was strained to cancel its mean stress, except along the line. The two cores are chemically unlike, and can carry opposite charges, which shifts each one's electrostatic potential. One dislocation takes the defect.", "method": "Plane-wave PAW DFT in our DFT code, at 0 K, with no vibrations or spin–orbit coupling. Every run has a cutoff of 330 eV (the middle of its fade, and below the program's default for many elements), with our DFT code's larger frozen core for As, and Gaussian smearing of 0.01 eV. r²SCAN relaxed the structures, at its own lattice. The values in HSE06 and a dielectric-dependent r²SCAN hybrid (10.7% exact exchange, which is 1/ε∞ in r²SCAN) are single points on those. Each supercell's energy follows our DFT code's search for lower electronic states, magnetic ones included. The reference is a perfect supercell of 576 atoms with the same length along the line. Forces are under 0.02 eV/Å, at the k-point (¼, ¼, ¼). Charged cells have Kumagai and Oba's correction, with r²SCAN's static permittivity (a mean of 9.4), and the two cells are aligned by the potential at the atoms farthest from the cores. A charge counts only where our own test finds its carriers bound to the defect, and not spread through the cell or along a core. A carrier that only a hybrid's own relaxation would trap is missed.", "search": "At the core the learned potential PET-MAD made 66 relaxations, from unlike sites and from random leaps. At each charge of the main search another learned potential relaxed 46 starts. DFT relaxed 11 structures: the lowest of those and some sites picked for their strain or bonding, and at other charges its own lowest and some with a bond opened. The perfect crystal was searched likewise, with 3 in DFT.", "known_errors": "This kind of calculation missed its small check against measurements. In Si, r²SCAN binds neutral O 44% and neutral B 90% more strongly than measured, and neutral Au 53% more weakly, though measurements average over sites. A weaker check of sites, mostly against images of nitride alloys, passed with 9 of 10: in eight cases in GaN, AlN and diamond (four from one experiment) r²SCAN puts the solute on the observed side of the core, as its size alone would, and in GaN it picks the dislocation that gathers more Al, but not the one that gathers more Mg. Binding energies in other hosts, and the charge levels, are unchecked. In 15 repeats, a cell with 1.8 times the atoms changed r²SCAN's binding by 0.025 eV (3%) on average, and by up to 0.08 eV (20%) for a charged dopant in GaAs. In 5, a longer line changed it by 0.016 eV (1%) on average. In 29 random cases, two searches from different seeds, one twice as wide and neither with exchanges of atoms, gave main values within 0.05 eV in 25. For a vacancy and an interstitial in SiC they differed by 0.6 and 0.7 eV (19 and 66%). In 6 cases the energy at some charge differed by over 0.1 eV, so the other charges and the levels are less sure. On 67 bindings in 14 semiconductors, r²SCAN in VASP differed by 0.024 eV (2%) on average, and at most by 0.18 eV (43%), for Cu in InP. That leaves out five in which VASP ended in another spin state, and those in which it gave no value. In 58 tests of r²SCAN, PBEsol and RPBE on small cells, these settings gave forces within 0.5% of those at 600 eV with the default cores.", "doubts": ["A charged defect's binding here includes the electrostatic potential of a charged line, which depends on the distance to the other core, and in a real crystal on its screening.", "Some of these results are doubtful; see the notes after them."], "charge": {"at_the_core": 1, "in_the_perfect_crystal": 1}, "binding_energy_eV": {"r²SCAN": 1.9, "HSE06": 1.95, "dielectric-dependent r²SCAN hybrid": 1.94}, "agreement": "All find attraction. They span 0.05 eV, or 3% of their mean size.", "by_charge": {"+1": {"r²SCAN at the core": "1 B + 3 As at 2.20–2.52 Å, 0.0 μB", "r²SCAN in the perfect crystal": "4 As at 2.43 Å, 0.0 μB", "binding_eV": {"r²SCAN": 1.9, "HSE06": 1.95}}, "0": {"r²SCAN at the core": "changes the other dislocation's bonds, probably by passing carriers to it", "r²SCAN in the perfect crystal": "leaves electrons in a band"}, "−1": {"r²SCAN at the core": "changes the other dislocation's bonds, probably by passing carriers to it", "r²SCAN in the perfect crystal": "leaves electrons in a band"}}, "charge_levels": {"about": "Transitions between the charges that count, in eV above the perfect crystal's valence edge, so with no shallow, hydrogen-like ones. HSE06 has only the charges that r²SCAN makes stable, or nearly so, in or near its gap, at the core or in the crystal. The core's are given only within the window in which the clean core stays neutral, as judged by the clean array's bands and by opening a bond to trap two carriers.", "r²SCAN": {"crystal's_gap": 1.4, "in_the_perfect_crystal": "none found", "window": [0.11, 0.54], "at_the_core": "none found", "binding_eV_with_the_Fermi_level_at_the_window's_ends": [1.9, 1.9]}, "HSE06": {"crystal's_gap": 1.84, "in_the_perfect_crystal": "none found", "window": [0.13, 0.98], "at_the_core": "none found", "binding_eV_with_the_Fermi_level_at_the_window's_ends": [1.95, 1.95]}}, "by_place": {"about": "r²SCAN's binding at each unlike place that it relaxed, with the charge +1 there and in the perfect crystal.", "columns": ["x from the core's middle (Å)", "y", "the clean site's volume (% over the crystal's)", "nearest atoms", "binding (eV)"], "rows": [[0.7, 0.0, -6.4, "1 B + 3 As at 2.20–2.52 Å", 1.9], [-0.1, -2.7, 7.9, "4 As at 2.46–2.49 Å", 1.76], [-0.7, 0.0, -7.5, "1 B + 3 As at 2.19–2.51 Å", 1.72], [0.0, -2.6, 6.9, "4 As at 2.46–2.51 Å", 1.67], [7.9, -8.4, 0.3, "4 As at 2.43–2.44 Å", 0.07, "between the dislocations"], [1.9, 2.9, -7.7, "4 As at 2.39–2.42 Å", -0.62]]}, "structures_in_r²SCAN": {"about": "Of the main states. Atoms are given in Å from the guest, with z along the line, and at the core y normal to {111}. The crystal's nearest neighbours are 2.07 Å apart. A Löwdin charge depends on its basis, and suits only a comparison of the two places.", "clean_core": {"period_ang": 6.77, "in_6.77_ang_of_line": {"rings_of_3_4_5_or_7_atoms": {"5": 4, "7": 8}, "atoms_without_their_four_usual_neighbours": {"B bonded to 3 As and 1 B": 4}}, "shortest_and_longest_bonds_ang": {"B–As": [2.0, 2.22], "B–B": [1.79, 1.79]}, "least_and_greatest_bond_angle_deg": [91, 134]}, "at_the_core": {"ang_from_the_core's_middle": 0.7, "side": "level with its middle", "clean_site's_Voronoi_volume_percent_over_the_crystal's": -6.4, "clean_site's_neighbours": {"As": 3, "B": 1}, "electron's_potential_energy_at_the_clean_site_over_the_far_atoms'_eV": 0.92, "nearest_atoms": "1 B + 3 As at 2.20–2.52 Å", "ang_off_its_site": 0.13, "host_atoms_that_moved_over_0.3_bonds": 0, "Lowdin_charge_e": 0.51, "moment_added_to_the_cell_muB": 0.0, "charge_correction_eV": 0.09, "atoms": ["Sn 0.00 0.00 0.00", "B 2.04 0.13 -0.81", "As -1.50 -0.90 -1.66", "As -0.68 2.34 0.64", "As -0.05 -0.81 2.38", "As 2.90 -0.73 0.82", "B 1.91 -0.05 2.51", "B -0.83 -2.85 -1.11", "As 2.19 2.15 -0.96", "B 1.27 2.88 0.72", "B -3.27 -0.05 -0.95", "B -1.62 2.86 -1.08", "As 0.38 -3.44 0.64", "As -0.75 2.07 -2.80"]}, "in_the_perfect_crystal": {"nearest_atoms": "4 As at 2.43 Å", "ang_off_its_site": 0.01, "host_atoms_that_moved_over_0.3_bonds": 0, "Lowdin_charge_e": 0.43, "moment_added_to_the_cell_muB": 0.0, "charge_correction_eV": 0.09, "atoms": ["Sn 0.00 0.00 0.00", "As 1.15 -0.82 1.98", "As 1.15 -0.82 -1.98", "As 0.00 2.43 0.00", "As -2.29 -0.82 0.00", "B 0.00 0.00 -3.46", "B 0.00 0.00 3.46", "B -3.01 0.00 -1.74", "B -3.01 0.00 1.74", "B -1.00 2.84 -1.74", "B -1.00 2.84 1.74", "B -2.00 -2.85 0.00", "B 2.02 2.84 0.00", "B 3.02 0.00 -1.74", "B 3.02 0.00 1.74", "B 1.01 -2.85 1.74", "B 1.01 -2.85 -1.74"]}}, "notes_on_the_results": {"doubts": ["In r²SCAN the clean cell would itself take up charge at that Fermi level, so the neutral line isn't the true reference there."]}, "run_times": ["r²SCAN relaxation of the host alone in the dipole's cell, with a search for lower electronic states, in our DFT code (576 atoms): 20 s on one H100.", "a search of a defect's sites and shapes, with the learned potential PET-MAD, 2 runs (576 atoms): 233 to 372 s each on 16 vCPUs (AMD EPYC 9755).", "r²SCAN relaxation of the defect in the dipole's cell, with a search for lower electronic states, in our DFT code, 11 runs (576 atoms): 21 to 46 s each on one H100.", "relaxations with a learned potential, and not DFT, 6 runs (576 atoms): 4 to 10 s each on one shared H100.", "HSE06 single point of the defect in the dipole's cell, with a search for lower electronic states, in our DFT code (576 atoms): 34 s on one H100.", "HSE06 single point of the host alone in the dipole's cell, with a search for lower electronic states, in our DFT code (576 atoms): 34 s on one H100.", "r²SCAN relaxation of carriers that the clean core traps, in the dipole's cell, with a search for lower electronic states, in our DFT code, 2 runs (576 atoms): 23 to 40 s each on one H100.", "dielectric-dependent r²SCAN hybrid single point of the defect in the dipole's cell, with a search for lower electronic states, in our DFT code (576 atoms): 44 s on one H100.", "dielectric-dependent r²SCAN hybrid single point of the host alone in the dipole's cell, with a search for lower electronic states, in our DFT code (576 atoms): 42 s on one H100.", "r²SCAN relaxation of the host alone in the perfect supercell, with a search for lower electronic states, in our DFT code (576 atoms): 20 s on one H100.", "r²SCAN relaxation of the defect in the perfect supercell, with a search for lower electronic states, in our DFT code, 3 runs (576 atoms): 20 to 58 s each on one H100.", "HSE06 single point of the defect in the perfect supercell, with a search for lower electronic states, in our DFT code (576 atoms): 34 s on one H100.", "HSE06 single point of the host alone in the perfect supercell, with a search for lower electronic states, in our DFT code (576 atoms): 38 s on one H100.", "dielectric-dependent r²SCAN hybrid single point of the defect in the perfect supercell, with a search for lower electronic states, in our DFT code (576 atoms): 53 s on one H100.", "dielectric-dependent r²SCAN hybrid single point of the host alone in the perfect supercell, with a search for lower electronic states, in our DFT code (576 atoms): 47 s on one H100."]}